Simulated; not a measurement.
{"formula": "Zn4B2S6O25", "space_group": "P-3", "property": "spin–orbit splittings at the band edges", "method": {"name": "r²SCAN with spin–orbit coupling", "program": "dft", "known_error": "In our tests on 11 semiconductors with no atom heavier than tellurium, r²SCAN's split-off energies were typically 5% under the measured ones (in Carrier and Wei, arXiv:cond-mat/0403409), while its gaps are usually too narrow, and its spin splittings have had only one test against measurement (Sakano et al., arXiv:1205.3005)."}, "notes": ["The bands, and so the gap, were made self-consistent with spin–orbit coupling, with no atom moved.", "The crystal has an inversion, which with time reversal keeps every level twofold, so no band's spins are split.", "The remaining notes are on the crystal's structure and ground state.", "The gap in r²SCAN is typically 20 to 30% too narrow, by our tests."], "structure": {"cell": {"a": 8.004, "c": 7.501}, "sites": [["Zn", "2d", "1/3", "2/3", 0.0418], ["Zn", "2d", "1/3", "2/3", 0.4501], ["B", "2c", 0, 0, 0.1797], ["S", "6g", 0.0402, 0.3514, 0.7479], ["O", "1a", 0, 0, 0], ["O", "6g", 0.0596, 0.8664, 0.2613], ["O", "6g", 0.1187, 0.6035, 0.2466], ["O", "6g", 0.1571, 0.4187, 0.9096], ["O", "6g", 0.1524, 0.4268, 0.5854]], "relaxed_in": "r²SCAN", "starting_structure": "a calculated one from the Open Quantum Materials Database"}, "values": {"r²SCAN_gap_without_the_coupling_eV": 5.62, "r²SCAN_gap_with_the_coupling_eV": 5.61, "valence_top_at": "Γ", "conduction_bottom_at": "Γ", "valence_spin_splitting_meV": 0, "valence_spin_splitting_coefficient_α_eV_Å": 0, "conduction_spin_splitting_meV": 0, "conduction_spin_splitting_coefficient_α_eV_Å": 0}, "ground_state": {"method": "r²SCAN", "program": "dft", "energy_above_hull_meV_per_atom": 0, "magnetic_order": "none"}, "notes_on_the_results": {"notes": ["Without the coupling, neither edge is a threefold level that lies clear of the other bands, so no split-off energy is given."]}, "run_times": {"this_property": ["r²SCAN+SOC single point with band energies (37 atoms, 3×3×3 k-mesh, with a search for the band edges over many further k-points): 21 s on 16 vCPUs (AMD EPYC)."]}}